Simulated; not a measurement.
{"formula": "Mn2Pd3CuIn2", "space_group": "R3m", "property": "magnetic ground state among collinear orders", "method": {"name": "r²SCAN", "program": "dft", "known_error": "On metals of V to Ni other than oxides and halides in our tests, it told rightly whether a magnet has a net moment or is an antiferromagnet in 82 of 96, made strong magnets' net moments 14% too large on average, and gave moments to 13 of 22 that have no magnetic order. Its competing phases and elements may have used any of our builds. Put on one zero, their energies agreed within 0.13 meV per atom in nine of ten, but about one magnetic run in fifty ended in another state."}, "notes": ["The moments are spins alone, and a site's is that within a sphere whose radius is about 0.4 of its atom's shortest bond.", "A label such as Mn1 counts that element's sites, in the structure's order.", "Moments that are too large can reverse the polarisation's sign, as they do in iron.", "In our tests r²SCAN made most magnetic metals' net moments too large, a few by over half. A weak moment can be several times too large, and even a large one may not be real."], "caution": "Some of these results are doubtful; see the notes after them.", "structure": {"cell": {"a": 4.481, "c": 21.961}, "sites": [["Mn", "3a", 0, 0, 0], ["Mn", "3a", 0, 0, 0.4974], ["Pd", "3a", 0, 0, 0.1245], ["Pd", "3a", 0, 0, 0.6228], ["Pd", "3a", 0, 0, 0.8735], ["Cu", "3a", 0, 0, 0.3747], ["In", "3a", 0, 0, 0.2506], ["In", "3a", 0, 0, 0.7471]], "relaxed_in": "r²SCAN", "starting_structure": "a calculated one from the Materials Project"}, "values": {"magnetic_order": "ferromagnetic", "kind_of_order_is_decided_in_this_method": true, "net_moment_μB_per_formula_unit": 8.82, "magnetisation_T": 0.81, "site_moments_μB": {"Mn1": 4.17, "Mn2": 4.17, "Pd1": 0.12, "Pd2": 0.12, "Pd3": 0.15, "In2": -0.03}, "spin_polarisation_at_fermi_level_percent": -6, "list_of_orders": [{"order": "parallel spins", "energy_meV_per_magnetic_atom": 0}, {"order": "spins opposed in half of the Mn1–Mn2 pairs at 4.44 Å and half at 4.53 Å", "energy_meV_per_magnetic_atom": 23}, {"order": "spins opposed in all of the Mn1–Mn2 pairs at 4.44 Å and all at 4.53 Å", "energy_meV_per_magnetic_atom": 30}, {"order": "spins opposed in 1/3 of the Mn1–Mn2 pairs at 4.44 Å and 1/3 at 4.53 Å", "energy_meV_per_magnetic_atom": 30}]}, "ground_state": {"method": "r²SCAN", "program": "dft", "energy_above_hull_meV_per_atom": 33}, "notes_on_the_results": {"notes": ["By their coarse meshes of k-points, the list's energies can be several meV off.", "The polarisation is averaged over about 0.1 eV, and is negative since it favours the minority spin.", "This is the lowest state found from ten collinear starts. The list's distances and energies, per Mn, are from rougher runs with fewer k-points, on the structure relaxed from parallel spins. With the two compared states relaxed and with the full k-points, the best other state (spins opposed in all of the pairs at 4.44 Å and all at 4.53 Å) lies 15.2 meV per Mn higher. The list leaves out further states, from +37 up."]}}